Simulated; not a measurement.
{"formula": "C24H28Ni2", "space_group": "P-1", "property": "magnetic ground state among collinear orders", "method": {"name": "r²SCAN+rVV10", "program": "dft", "known_error": "On insulators without a U in our tests, it told rightly whether a magnet has a net moment or is an antiferromagnet in 124 of 135, missed measured ordered moments by 0.4 μB on average, and gave an order to 9 of 22 that really have none. Its competing phases and elements may have used any of our builds. Put on one zero, their energies agreed within 0.13 meV per atom in nine of ten, but about one magnetic run in fifty ended in another state."}, "notes": ["The moments are spins alone, and a site's is that within a sphere whose radius is about 0.4 of its atom's shortest bond.", "A label such as C1 counts that element's sites, in the structure's order.", "Without a U, the gap in r²SCAN+rVV10 of a compound with moments on an open d shell can be several times too narrow."], "caution": "Some of these results are doubtful; see the notes after them.", "values": {"magnetic_order": "antiferromagnetic", "kind_of_order_is_decided_in_this_method": true, "net_moment_μB_per_formula_unit": 0.0, "site_moments_μB": {"Ni": [0.93, -0.93], "C1": [0.04, -0.04], "C5": [0.05, -0.05]}, "list_of_orders": [{"order": "spins opposed in none of the Ni–Ni pairs at 4.78 Å, all at 5.71 Å, all at 6.44 Å and none at 6.85 Å", "energy_meV_per_magnetic_atom": -4.1}, {"order": "spins opposed in none of the Ni–Ni pairs at 4.78 Å, all at 5.71 Å, none at 6.44 Å and none at 6.85 Å", "energy_meV_per_magnetic_atom": -4.1}, {"order": "spins opposed in none of the Ni–Ni pairs at 4.78 Å, all at 5.71 Å, all at 6.44 Å and all at 6.85 Å", "energy_meV_per_magnetic_atom": -3.5}, {"order": "spins opposed in none of the Ni–Ni pairs at 4.78 Å, all at 5.71 Å, none at 6.44 Å and all at 6.85 Å", "energy_meV_per_magnetic_atom": -3.4}, {"order": "parallel spins", "energy_meV_per_magnetic_atom": 0}, {"order": "the ground state's order (spins opposed in all of the Ni–Ni pairs at 4.78 Å, all at 5.71 Å, all at 6.44 Å and all at 6.85 Å)", "energy_meV_per_magnetic_atom": 28}]}, "structure": {"cell": {"a": 7.305, "b": 8.071, "c": 9.721, "alpha": 68.12, "beta": 90.02, "gamma": 62.66}, "sites": [["Ni", "2i", 0.1534, 0.0758, 0.2978], ["C", "2i", 0.0226, 0.8781, 0.3747], ["C", "2i", 0.057, 0.8918, 0.5134], ["C", "2i", 0.0987, 0.687, 0.3503], ["C", "2i", 0.1198, 0.9148, 0.7363], ["C", "2i", 0.1617, 0.7724, 0.6685], ["C", "2i", 0.2513, 0.294, 0.1698], ["C", "2i", 0.2195, 0.8582, 0.8926], ["C", "2i", 0.2443, 0.1866, 0.0842], ["C", "2i", 0.3094, 0.5469, 0.743], ["C", "2i", 0.3977, 0.1469, 0.309], ["C", "2i", 0.3901, 0.9741, 0.1684], ["C", "2i", 0.4842, 0.949, 0.3076], ["H", "2i", 0.0127, 0.3713, 0.6299], ["H", "2i", 0.1213, 0.7139, 0.2343], ["H", "2i", 0.1581, 0.4573, 0.1366], ["H", "2i", 0.1186, 0.9677, 0.9365], ["H", "2i", 0.1473, 0.2537, 0.9735], ["H", "2i", 0.2496, 0.5649, 0.4266], ["H", "2i", 0.2527, 0.4631, 0.7062], ["H", "2i", 0.2505, 0.7055, 0.9707], ["H", "2i", 0.3307, 0.4868, 0.8662], ["H", "2i", 0.3696, 0.8574, 0.8938], ["H", "2i", 0.4444, 0.1792, 0.397], ["H", "2i", 0.4656, 0.5086, 0.7157], ["H", "2i", 0.4215, 0.8538, 0.1329], ["H", "2i", 0.3945, 0.1939, 0.6052]], "relaxed_in": "r²SCAN+rVV10", "starting_structure": "a measured one from the Crystallography Open Database"}, "ground_state": {"method": "r²SCAN+rVV10", "program": "dft", "energy_above_hull_meV_per_atom": 170}, "notes_on_the_results": {"notes": ["By their coarse meshes of k-points, the list's energies can be several meV off.", "Some of its opposed spins lie within one molecule or ion, so they may only be paired there, with no long-range order.", "Its volume ends 6% smaller than in the measured structure from which it began. The calculation leaves out thermal and zero-point expansion.", "Spins are opposed in all of the Ni–Ni pairs at 4.57 Å and in all at 5.77 Å. The spins form alternating (001) layers, 3.6 to 5.3 Å apart.", "This is the lowest state found from 17 collinear starts. The list's distances and energies, per Ni, are from rougher runs with fewer k-points, on the structure relaxed from parallel spins. With the two compared states relaxed and with the full k-points, this state lies 55 meV per Ni below parallel spins. The order that is lowest in the list has no final run to set against this one, so the pattern of the opposed spins is in doubt. The list leaves out further states, from −1.0 up.", "This order ends lower than in the list, after a relaxation that strains the crystal by up to 2.0% and shifts atoms by up to 0.14 Å."]}}